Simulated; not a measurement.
{"formula": "LiSn3Sb(PO4)6", "space_group": "R3", "property": "orbital make-up of the electronic states", "method": {"name": "r²SCAN, with Löwdin's projections of the states", "program": "our DFT code", "known_error": "In our tests on 61 crystals, our DFT code and VASP agreed within 0.05 eV on a centre and 1 point on a share nine times in ten, but another choice of orbitals often changes a share by 10 to 60% of itself, and typically moves a centre by 0.1 eV, or by 0.3 for an early metal's d and 0.7 for a metal's p."}, "notes": ["Our DFT code projects the states on free atoms' orbitals, made orthogonal by Löwdin's method, and our own script averages over energy, so counts and shares are approximate.", "A shell's centre is the mean energy of the middle 80% of its filled states, over all its element's atoms, and its marks are the means around their 10% and 90% points. Its count includes its share of the bonds, so a formally empty shell has one too.", "What a shell has below the lowest energy that is counted, as in the 2s bands of N, O and F, is left out, so its count can be short.", "Energies are from the valence-band top, and states are counted down to −12 eV, or −17 for Sn 5s and Sb 5s. A shell may have gaps between its marks, so its centre is a mean and needn't be a level. Weight in a distant band can pull a mark far out, and the centre too.", "The shares of the highest filled and the lowest empty state are means over any states that are degenerate with them. Those within 0.3 eV can differ, since a flatter band nearby can outweigh that state.", "The rest of the states lies in shells that aren't named, such as most elements' outer s, or in no orbital, as between the atoms. Most metals' empty p shells aren't projected on, so their neighbours' counts and shares take in part of that weight.", "These states are calculated without spin–orbit coupling, which would split Sb 5p and Sn 5p.", "The remaining notes are on the crystal's structure and ground state.", "The gap in r²SCAN is typically 20 to 30% too narrow, by our tests."], "values": {"filled_shells": {"Sn 5s": {"electrons_per_atom": 0.6, "centre_eV": -8.11, "lower_mark_eV": -9.5, "upper_mark_eV": -3.8}, "Sn 5p": {"electrons_per_atom": 0.9, "centre_eV": -5.49, "lower_mark_eV": -8.0, "upper_mark_eV": -2.2}, "Sb 5s": {"electrons_per_atom": 0.7, "centre_eV": -10.0, "lower_mark_eV": -10.8, "upper_mark_eV": -4.7}, "Sb 5p": {"electrons_per_atom": 1.1, "centre_eV": -6.58, "lower_mark_eV": -8.7, "upper_mark_eV": -2.6}, "P 3p": {"electrons_per_atom": 1.0, "centre_eV": -4.94, "lower_mark_eV": -7.2, "upper_mark_eV": -2.3}, "O 2p": {"electrons_per_atom": 5.1, "centre_eV": -2.6, "lower_mark_eV": -6.9, "upper_mark_eV": -0.4}}, "shares_within_0.3_eV_of_the_valence_band_top_percent": {"O 2p": 98, "the rest": 1}, "shares_within_0.3_eV_of_the_conduction_band_bottom_percent": {"Sb 5s": 29, "O 2p": 22, "Sn 5s": 15, "P 3p": 3, "the rest": 30}, "shares_of_the_highest_filled_state_percent": {"O 2p": 98, "the rest": 1}, "shares_of_the_lowest_empty_state_percent": {"Sb 5s": 25, "O 2p": 20, "Sn 5s": 18, "P 3p": 2, "the rest": 34}}, "structure": {"cell": {"a": 8.388, "c": 22.532}, "sites": [["Li", "3a", 0, 0, -0.0004], ["Sn", "3a", 0, 0, 0.1304], ["Sn", "3a", 0, 0, 0.3366], ["Sn", "3a", 0, 0, 0.8408], ["Sb", "3a", 0, 0, 0.6331], ["P", "9b", 0.0004, 0.2916, 0.2356], ["P", "9b", 0.0063, 0.7154, 0.7329], ["O", "9b", 0.0075, 0.8025, 0.792], ["O", "9b", 0.0222, 0.8323, 0.0677], ["O", "9b", 0.0196, 0.2137, 0.1767], ["O", "9b", 0.0832, 0.8547, 0.3864], ["O", "9b", 0.0834, 0.8632, 0.6827], ["O", "9b", 0.1661, 0.4613, 0.564], ["O", "9b", 0.1863, 0.4415, 0.9513], ["O", "9b", 0.1983, 0.4487, 0.2503]], "relaxed_in": "r²SCAN", "starting_structure": "a calculated one from the Alexandria database"}, "ground_state": {"method": "r²SCAN", "program": "our DFT code", "energy_above_hull_meV_per_atom": 0, "magnetic_order": "none"}, "run_times": {"this_property": ["Our DFT code, r²SCAN single point with density of states (35 atoms, 4×4×4 k-mesh, 8×8×8 k-mesh for the density of states): 2.5 min on 16 vCPUs (Intel Xeon)."]}}